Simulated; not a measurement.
{"step": "AlCl3* → AlCl2* + Cl*", "covered_by": "PF3*, 3 in the cell, or 2.9 a nm²", "face": "IrAl(110)", "about": "Part of a network of reactions for the thermal atomic layer deposition of IrAl on itself. The slab was cut from the crystal at rev-vdW-DF2's lattice (a = 3.006 Å), and is 6.5 Å thick, with its lowest 50% of atoms held and Al and Ir outermost. In rev-vdW-DF2 it had the lowest surface energy, by only 1 to 3%, of 8 endings of 5 low-index faces that aren't polar, each in its smallest cell, at chemical potentials midway between those of the film's equilibria with its two neighbouring solids. In rev-vdW-DF2's tests of this slab with Cl, CO and an adatom, a finer k-mesh than the energies' moved an energy of adsorption by up to 0.04 eV (2.2%), a wider cell (where the site was the same) by 0.02 eV (1.0%), and more held layers by 0.08 eV (4.1%), where the percentages are of those energies' mean size.", "method": "Plane-wave PAW DFT in our DFT code. rev-vdW-DF2 made the structures and vibrations, from starts that learned potentials proposed, and r²SCAN+rVV10, optB88-vdW and RPBE are single points on those structures. optB88-vdW is close kin to rev-vdW-DF2, so their agreement shows little. RPBE has no dispersion, so it binds large fragments too weakly, to the slab and to each other. A star marks what is adsorbed. Energies are electronic, with no zero-point energy unless they say so. PET-MAD ran with D3 dispersion. The slab is Al32Ir32, with its lowest 32 atoms held, in a cell of 1.02 nm² by 25 Å, with a dipole correction. Its k-mesh is 2×2 shifted for structures and 3×3 for energies, which are extrapolated from a Gaussian smearing of 0.2 eV. Each energy had a search for lower electronic states. rev-vdW-DF2's also tested for a magnet, and the other methods have spin only where it found one. In a bond or a structure the slab's atoms are marked (s) and the layer's (l), and z is from the slab's highest atom under the layer alone. Atoms count as bonded within 1.22 times the sum of their covalent radii plus 0.1 Å, and hollows of different stacking aren't told apart. Wavenumbers are with the slab held still, so by the reduced mass the stretch of a bond to one of its atoms is too low, by up to about half where that atom is much the lighter. The layer is held still too, so the stretch of a heavy atom's bond to one of its light atoms can be several times too low. The layer's copies are spectators, and whatever the equation names is added to them. Every structure has that same count, which stay whole on the slab but are arranged anew, and its energy is taken against the layer alone, as its own search arranged it, which needn't be the lowest way. What is added can squeeze the spectators into the rest of a small cell, which can cost more than on a wide face at this coverage. Only a metal atom that is added, bare or in a complex, may bond to spectators, and not if one of its ligands is their like. Any other bond to one counts as another species, and so as another step. Whether such a layer would form, or last at a process's temperature, isn't tested here. Each reactant and product is at its lowest found, in a cell of its own with the whole layer. But AlCl3* was sought by landing the free molecule, so a lower form may lie behind a barrier. A path may pass through such a form, and the values still count from the given one.", "the_layer_alone_in_rev-vdW-DF2": {"copies_by_their_bonds": {"P to 1 Ir": 3}}, "search": "The learned potential PET-MAD began 18 scans and 40 guesses with the bonds half made, tried tops in 64 further arrangements of the spectators, and refined the lowest. DFT tried 2 of its lowest paths, and a lower one may exist. Moves between sites, of the spectators too, are taken to be faster than the step.", "known_errors": ["Against 15 barriers of small molecules on Ru, Rh, Ir and NiAl, derived from measurements (three are those of functionals that match molecular beams, one of them RPBE), the mean absolute error was 0.41 eV (46% of the mean size) in rev-vdW-DF2, 0.50 (55%) in r²SCAN+rVV10, 0.35 (39%) in optB88-vdW and 0.16 (18%) in RPBE. On average rev-vdW-DF2 put the 7 from the gas 0.56 eV (77%) too low, the 5 splittings on the surface 0.29 eV (31%) too low and the 3 recombinations 0.28 eV (22%) too high. In rev-vdW-DF2, 29 differences between them of over 0.2 eV (0.87 on average) were 58% off, and 86% had the right sign. So rev-vdW-DF2 missed our pass mark (0.2 eV and 25%, with differences under 50% off and 85% right in sign). RPBE met it. Trends between faces are barely tested. No measured case had a halogen, a precursor or a large ligand, or was on Mo or a silicide.", "In all 26 whole reactions that were checked against tabulated enthalpies (of metal halides, carbonyls and RuO₄), all four methods put the way from the gaseous precursor to the film too far uphill, by a mean 1.6 to 1.9 eV a molecule (47% to 57% of the mean size). Their spread doesn't show this error, and how it's shared among the steps is unknown.", "That check is of clean faces. Among spectators only two values were checked, water's binding among O on Ru and CO's barrier to burning among O on Rh (with 0.44 of a layer, against the measured 0.5), and the mean absolute error was 0.18 eV (20% of the mean size) in rev-vdW-DF2, 0.33 (37%) in r²SCAN+rVV10, 0.18 (21%) in optB88-vdW and 0.27 (30%) in RPBE. These are too few for a pass.", "A lower arrangement may exist. A fragment that is no step's reactant has seldom had such a start.", "Of 161 random states and tops on covered faces, a search twice as long from another seed found one lower by over 0.1 eV for 29 (18%), by 1.12 eV at most, and only a higher one for 25. It found one for 1 of the 2 that had none.", "In 14 random cases with no spin in the narrower cells, VASP's r²SCAN+rVV10 gave the saddles' heights over their two ends within 0.008 eV of this program's on average (1.0% of their mean size), and 0.04 eV at worst."], "outcome": "The top is a saddle that was converged on DFT's forces, with a negative curvature along its mode. DFT relaxations from its two sides gave the structures before and after it. Those could stop at 0.05 eV/Å, so either may be a shelf and no true minimum.", "top_above_the_reactants_eV": {"covered": {"rev-vdW-DF2": 0.33, "r²SCAN+rVV10": 0.37, "optB88-vdW": 0.38, "RPBE": 0.31, "range": "0.07 eV, 20% of their mean size (0.05 eV without RPBE)"}, "clean": {"rev-vdW-DF2": 0.26, "r²SCAN+rVV10": 0.16, "optB88-vdW": 0.32, "RPBE": 0.35}}, "top_above_the_free_molecule_eV": {"covered": {"rev-vdW-DF2": -1.73, "r²SCAN+rVV10": -2.03, "optB88-vdW": -1.78, "RPBE": -0.23, "range": "1.80 eV, 125% of their mean size (0.30 eV without RPBE)", "signs": "agree"}, "clean": {"rev-vdW-DF2": -1.82, "r²SCAN+rVV10": -2.14, "optB88-vdW": -1.75, "RPBE": -0.72}}, "rise_of_the_top_from_the_clean_face_eV": {"rev-vdW-DF2": 0.09, "r²SCAN+rVV10": 0.1, "optB88-vdW": -0.03, "RPBE": 0.49, "range": "0.52 eV, 293% of their mean size (0.13 eV without RPBE)", "signs": "too near zero to tell"}, "entrance": "PET-MAD pressed the molecule through the layer onto the slab and lifted it off in several ways, and DFT relaxed only the highest point of the lowest one or two, with the height of its centre held and springs that keep its bonds from stretching far, which can raise it. A point whose layer then moved by over 0.8 Å is passed over, so the easiest way in may be lower. It lay 4.7 Å from the slab, and at -0.41 eV against the free molecule in rev-vdW-DF2. So no clear barrier over the gas was seen, but the potential may hide one further in.", "rates": {"about": "By transition-state theory, at kT/h over the highest in free energy of the top and the two sides, with no tunnelling, diffusion or count of equivalent paths. Where two fragments meet, a constant is per site, and is to be multiplied by both coverages. The adsorbate's atoms vibrate harmonically on a rigid slab, with imaginary modes and those under 50 cm⁻¹ raised to that, which understates the entropy of what is loosely bound. They leave out the layer's own vibrations and the entropy of its arrangements. The products apart have no energy here, so no rise to them is counted.", "°C": [200, 300, 400], "forward": {"rev-vdW-DF2_zero_point_change_to_the_top_eV": -0.01, "rev-vdW-DF2_prefactor_over_the_top_at_300_°C_per_s": "7.7e+12", "log10_rate_constant_per_s": {"rev-vdW-DF2": [9.5, 10.1, 10.6], "r²SCAN+rVV10": [9.0, 9.7, 10.2], "optB88-vdW": [9.0, 9.7, 10.2], "RPBE": [9.7, 10.3, 10.7], "range": [0.7, 0.6, 0.5], "range_without_RPBE": [0.5, 0.4, 0.4]}}, "from_the_gas": {"about": "Of an ideal gas that is trapped at every collision, and then either leaves or takes this step, on 15 sites a nm². It assumes a free way to where the path begins, which may be a ready hole in the layer, so the real chance may be orders of magnitude lower.", "collisions_per_site_and_s_at_10_Pa": [7000.0, 6400.0, 5900.0], "log10_chance_per_collision_if_the_way_in_is_free": {"rev-vdW-DF2": [0.0, 0.0, 0.0], "r²SCAN+rVV10": [0.0, 0.0, 0.0], "optB88-vdW": [0.0, 0.0, 0.0], "RPBE": [-2.3, -2.6, -2.7], "range": [2.3, 2.6, 2.7], "range_without_RPBE": [0.0, 0.0, 0.0]}}}, "in_rev-vdW-DF2": {"apart": {"AlCl3*": "Al to 2 Al and 1 Ir; Cl to 1 Al (×2)"}, "along_the_path": {"before": {"eV_against_the_top_on_the_structures_mesh": -0.26, "parting_Al1–Cl2_Å": 2.31, "bonded": "Al to 1 Al and 1 Ir; Cl to 1 Ir; Cl to 1 Al"}, "top": {"eV_against_the_top_on_the_structures_mesh": 0.0, "parting_Al1–Cl2_Å": 3.27, "bonded": "Al to 2 Al and 1 Ir; Cl to 1 Al and 1 Ir"}, "after": {"eV_against_the_top_on_the_structures_mesh": -0.1, "parting_Al1–Cl2_Å": 3.99, "bonded": "Al to 2 Al and 2 Ir; Cl to 1 Al and 1 Ir; Cl to 1 Al"}}, "at_the_top": {"bonds_to_the_slab_Å": {"Al1–Ir(s)": [2.4], "Al1–Al(s)": [3.09, 3.15], "Cl2–Ir(s)": [2.49], "Cl2–Al(s)": [2.52]}, "own_bonds_Å": {"Al1–Cl3": 2.14, "Al1–Cl4": 2.12}, "bader_charge_e": -0.05, "bader_charges_e": {"Al1": 2.15, "Cl2": -0.61, "Cl3": -0.79, "Cl4": -0.78}, "work_function_eV": {"the_layer_alone": 5.23, "with_it": 5.64}, "wavenumbers_cm-1": "17i 53 62 94 108 117 121 128 234 239 481 521", "to_the_nearest_spectators_Å": ["Cl2–P(l) 3.48", "Cl3–P(l) 3.50", "Cl2–P(l) 3.66"], "structure_Å": "Al1 0.00 0.00 2.10; Cl2 1.02 3.11 2.03; Cl3 -1.80 0.56 3.11; Cl4 1.35 -0.89 3.46; Al(s) -2.26 0.55 0.06; Al(s) 1.23 -1.94 -0.06; Ir(s) 0.31 0.46 -0.24; Al(s) -0.54 2.89 0.06; Ir(s) 2.13 2.87 -0.19; P(l) -1.64 5.33 2.16; P(l) -5.16 0.62 2.15; P(l) 3.77 5.52 2.18"}}, "notes": ["On the clean face, the saddle's mode hardly changes the reacting Al–Cl distance, so it's mainly another motion, such as a turn, a slide or an approach to the slab."], "run_times": ["a search for a fragment's layers with the learned potential PET-MAD (96 atoms): 1,671 s on 16 vCPUs (AMD EPYC).", "anneals by molecular dynamics, and relaxations with a learned potential, and not DFT (76 atoms): 103 s on one shared H100.", "relaxations with a learned potential, and not DFT (76 atoms): 1 s on one shared H100.", "rev-vdW-DF2 relaxation of a slab in our DFT code, 5 runs (76 atoms): 43 to 62 s each on 16 vCPUs (AMD EPYC).", "rev-vdW-DF2 single point on a slab in our DFT code, with a search for lower electronic states, 4 runs (76 to 80 atoms): 69 to 360 s each on 16 vCPUs (AMD EPYC, Intel Xeon).", "a search for a fragment's poses with the learned potential PET-MAD (68 atoms): 515 s on 16 vCPUs (AMD EPYC).", "a search for a step's saddles with the learned potential PET-MAD, 2 runs (68 to 80 atoms): 404 to 565 s each on 16 vCPUs (AMD EPYC, Intel Xeon).", "a search for a fragment's poses among spectators with the learned potential PET-MAD (80 atoms): 562 s on 16 vCPUs (Intel Xeon).", "rev-vdW-DF2 search for a saddle and its ends in our DFT code, with the learned potential PET-MAD choosing the steps (80 atoms): 370 s on 16 vCPUs (AMD EPYC).", "r²SCAN+rVV10 single point on a slab in our DFT code, with a search for lower electronic states, 2 runs (76 to 80 atoms): 187 to 322 s each on 16 vCPUs (Intel Xeon).", "optB88-vdW single point on a slab in our DFT code, with a search for lower electronic states, 2 runs (76 to 80 atoms): 57 to 59 s each on 16 vCPUs (Intel Xeon).", "RPBE single point on a slab in our DFT code, with a search for lower electronic states, 2 runs (76 to 80 atoms): 50 to 94 s each on 16 vCPUs (Intel Xeon).", "rev-vdW-DF2 force constants of an adsorbate by finite differences in our DFT code (80 atoms): 230 s on 16 vCPUs (AMD EPYC)."]}